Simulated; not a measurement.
{"formula": "CaCO3", "space_group": "P321", "property": "piezoelectric response", "method": {"name": "r²SCAN, from the Berry phases and stresses of strained cells, the Born charges and the vibrations at Γ, at 0 K", "program": "dft", "known_error": "In our tests of r²SCAN on three crystals like wurtzite, d₃₃ was 2 to 20% from the measured one, and a soft crystal's coefficients, or those whose electrons' and atoms' parts largely cancel, can be much further off."}, "notes": ["The coefficients are the independent ones of one domain, in Voigt's notation, with x along a and y in the plane of a and b. e is for a held strain, and d for a free crystal. Both change sign in the inverted crystal.", "The remaining notes are on the crystal's structure and ground state.", "The gap in r²SCAN is typically 20 to 30% too narrow, by our tests."], "caution": "Some of these results are doubtful; see the notes after them.", "values": {"largest_longitudinal_e_C_per_m2": 0.1, "largest_longitudinal_d_pC_per_N": 4.9, "largest_shear_d_pC_per_N": 18.7, "size_of_hydrostatic_d_pC_per_N": 0.0, "largest_longitudinal_g_mV_m_per_N": 58.0, "largest_thickness_coupling_k2_percent": 0.1, "largest_shear_thickness_coupling_k2_percent": 2.6, "largest_clamped_film_e31f_C_per_m2": 0.37, "largest_harvesting_figure_GPa": 1.8, "e_C_per_m2": {"e11": 0.1, "e14": -0.25}, "d_pC_per_N": {"d11": 4.9, "d14": -17.4}, "elastic_constants_GPa": {"C11": 152, "C12": 66.8, "C13": 58.8, "C33": 96.7, "C44": 24.2, "C14": 18.2}}, "structure": {"cell": {"a": 4.978, "c": 8.618}, "sites": [["Ca", "1a", 0, 0, 0], ["Ca", "2d", "1/3", "2/3", 0.3347], ["C", "1b", 0, 0, 0.5], ["C", "2d", "1/3", "2/3", 0.8296], ["O", "3f", 0.7417, 0, 0.5], ["O", "6g", 0.077, 0.4063, 0.8297]], "relaxed_in": "r²SCAN", "starting_structure": "a calculated one from the Materials Project"}, "ground_state": {"method": "r²SCAN", "program": "dft", "energy_above_hull_meV_per_atom": 8, "magnetic_order": "none"}, "notes_on_the_results": {"notes": ["The longitudinal e is largest in size along a, at +0.10 C/m². Of that, −0.14 comes from the electrons with the atoms held, and +0.24 from the atoms' shifts, to which the vibration at 158 cm⁻¹ (76% O and 15% Ca, by kinetic energy) gives +0.18.", "A plate's most nearly longitudinal thickness vibration has a coupling k² of up to 0.1%, with the plate's normal along a. Along it, the static permittivity with the cell held is 8.9, and the stiffness against stretching is 152 GPa. A shear thickness vibration's k² is up to 2.6%, with the normal along (x, y, z) = (0.00, −0.69, 0.72). Its motion is along (x, y, z) = (1.00, 0.00, 0.00), with an e of 0.17 C/m² in size and a stiffness at zero field of 14.9 GPa. The static permittivity along that normal is 8.3.", "In a film that its substrate holds in the plane, the transverse coefficient e₃₁,f, which is the charge on its faces for a stretch in the plane, is up to 0.37 C/m² in size, with the film's normal along (x, y, z) = (0.59, 0.67, 0.45). With that normal, e₃₁,f is +0.37 C/m² for a stretch along (x, y, z) = (−0.37, 0.72, −0.59), against −0.12 for one across that. Of the +0.37, −0.16 comes from the electrons with the atoms held, and +0.53 from the atoms' shifts. The harvesting figure e₃₁,f²/ε is up to 1.8 GPa, with the normal along (x, y, z) = (0.58, 0.67, 0.47), where the film's relative permittivity is 8.7.", "In size, the largest longitudinal d is 4.9 pC/N, along a. The largest voltage coefficient g of a plate with electrodes on its faces, which is d over the free crystal's permittivity, both along its normal, is 58.0 mV m/N, along a. The largest shear coefficient of any cut is 18.7 pC/N in size, with the field along (x, y, z) = (0.00, 0.97, 0.25), and the shear in the plane normal to the field. The crystal isn't polar, so an equal pressure on all sides gives no polarisation.", "Without the outer atoms of its molecular groups or complex anions, the crystal is within 0.2 Å of having an inversion centre. So the effect rests on the orientation that those have here.", "The remaining notes are on the crystal's structure and ground state.", "The crystal's relaxation began in space group C2 with 15 atoms in the primitive cell, and ended within 0.03 Å of the higher symmetry of space group P321.", "The crystal lies 8 meV per atom above another structure of this formula, a measured one (COD 9000965) in space group R-3c."]}, "run_times": {"this_property": ["r²SCAN DFPT Γ-point phonons, permittivity and Born charges with their ground state (15 atoms, 48 k-points, further k-points of its own for the field's response): 29 s on 16 vCPUs (AMD EPYC).", "r²SCAN single point with Berry-phase polarisation, 9 runs (15 atoms, 75 k-points): 16 to 46 s each on 4 vCPUs (AMD EPYC), summing to 4.8 min.", "Together these used 27 vCPU-minutes."]}}